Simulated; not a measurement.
{"material": "amorphous WO₃", "defect": "S in place of O", "method": "These results are calculated by density functional theory, in the hybrid HSE06 unless a key names another functional. The film is modelled by 6 periodic cells, with no surface, which were chosen from 7 for a low energy and a wide gap. First the learned potential PET-MAD-S 1.6 quenched them from the melt at about 70 K/ps, with springs to keep hot anions from pairing. r²SCAN then aged each by keeping whichever of over 100 local disturbances lowered it, and r²SCAN+rVV10 relaxed it to zero stress. Plain r²SCAN then relaxed its atoms once more. Each site is a random O atom of a cell. The film only relaxes about the defect, and isn't melted or annealed with it, so an impurity that was there during growth may be bonded otherwise. Our plane-wave PAW DFT code relaxed each charge at fixed volume and spin, first in r²SCAN (500 eV) from distorted starts and from the neighbouring charges' structures, and then in HSE06 (450 eV) from the best of those, at Γ. Spin–orbit coupling and zero-point motion are left out. Charged cells have Kumagai and Oba's correction, and vertical levels that of Gake et al., both in our own code, with the film's dielectric constants from perturbation theory in r²SCAN, at Γ in one to three of its cells.", "known_error": "In our tests, mostly on vacancies, H and main-group guests in oxides and nitrides, a site's thermodynamic level in HSE06 moved by 0.05 eV in VASP at the same structures (root mean square), by 0.2 in a cell four times as large, and by 0.2 with 60% more starts, which moved a mean of six sites by 0.1. Most hardly moved, and a few by 1 eV or more. Those starts moved HSE06's vertical levels by 0.4 eV, and formation energies in both HSE06 and r²SCAN by 0.2, apart from two sites in Si₃N₄. Where we compared them, HSE06's gaps of such cells lay from about 1.5 eV under measured ones (SiO₂ and AlN) to about 1 over (Nb₂O₅), so whether a level near an edge is in a real film's gap isn't settled.", "check_against_measurements": "In HSE06, eleven vertical levels in amorphous oxides were 0.9 eV from measured absorption, photoemission and detrapping energies (root mean square), which misses our bar of 0.6, though an absorption also has the attraction that these leave out. The error in a change was 1.2 eV, against 2.1 for predicting none. HSE06's thermodynamic levels in two silicate glasses failed against redox potentials in melts: under 80% of pairs were in order, and changes were worse than predicting none. A melt compensates each charge and these cells don't, and the errors follow the defect's charge, by about 1 eV for each unit.", "definitions": "A level is the Fermi level at which two relaxed charges are equal in energy, whatever barrier lies between them. A vertical level keeps the atoms of its first charge, and has no attraction between electron and hole. Each method's edges are its own highest filled and lowest empty levels of the same cell with nothing added. They can be tail states, and they and the film's own traps can lie on the miscoordinated atoms that a fast quench leaves. U is the level at which a charge gains an electron less that at which it loses one. It is given only at sites where every carrier is on or beside the defect, so its mean needn't be the difference of the mean levels. A carrier counts as spread if under about half of it lies in a sphere of 15 atoms' volume. So small a cell can't hold a shallow, hydrogen-like state. A state with no unpaired electron is spin-restricted. Each method has its own state of each charge, which is the lowest that it found, except that one with a spread carrier has to be 0.7 eV lower to count, and one with a carrier trapped elsewhere 0.5 eV. Charges that weren't tried can be lower, as the film itself can trap further carriers. A bond is any contact within 0.45 Å of the covalent radii's sum that no third atom bridges at over 80°. Formation energies have the Fermi level at the method's own valence edge, and exchange atoms with orthorhombic S₈ and O₂ molecules. They leave out what the glass itself gained, where undoing the defect shows a gain. An atom's spin or share is that in its Voronoi cell.", "charges_tried": ["+2", "+1", "0", "−1"], "site": "2 of 6", "place_angstrom": [1.12, 7.19, -2.17], "bonds_of_the_O_that_was_there_in_r2scan": "W at 1.68 Å", "the_host_cells_atoms_by_number_of_bonds_in_r2scan": {"O": {"1": 19, "2": 58, "3": 4}, "W": {"5": 15, "6": 12}}, "structure_before_relaxing_made_from_the_r2scan_host": {"lattice_angstrom": [[9.794, -2.125, -1.981], [-2.135, 13.825, -0.435], [-2.049, -0.356, 15.87]], "positions_angstrom": {"O1": [0.78, 3.39, 9.56], "O2": [3.49, 8.09, 4.12], "O3": [7.04, 2.74, 9.49], "O4": [1.78, 6.83, 13.03], "O5": [-0.27, 7.88, 4.5], "O6": [2.2, 2.24, 11.39], "O7": [0.36, 8.74, 12.01], "O8": [5.17, 2.15, 13.73], "O9": [0.74, 8.05, 9.53], "O10": [2.7, 1.98, 8.86], "O11": [0.16, 4.12, 12.23], "O12": [7.6, 4.04, 3.63], "O13": [1.6, 5.73, 10.34], "O14": [3.06, 12.86, 13.17], "O15": [6.7, 0.85, 7.59], "O16": [-3.79, 3.27, 6.78], "O17": [1.76, 8.35, 6.34], "O18": [1.14, 0.55, 2.62], "O19": [4.11, 7.85, 7.88], "O20": [4.82, 11.45, 7.98], "O21": [-0.67, 11.83, 12.25], "O22": [6.52, 8.84, 3.23], "O23": [2.65, 3.65, 4.34], "O24": [5.3, 9.58, 9.91], "O25": [6.31, 9.47, 0.43], "O26": [5.66, 7.58, 5.26], "O27": [7.62, 1.53, 2.69], "O28": [-0.51, 7.17, 7.31], "O29": [4.57, 9.78, -1.5], "O30": [6.61, 11.49, 11.21], "O31": [6.63, 1.05, 11.46], "O32": [2.16, 10.66, 11.9], "O33": [4.09, 12.03, 10.43], "O34": [2.71, 9.66, 9.32], "O35": [6.29, 10.6, 5.08], "O36": [6.04, -1.4, 5.83], "O37": [7.24, 10.96, 8.69], "O38": [0.91, 2.49, 6.71], "O39": [-0.95, 12.37, 6.04], "O40": [4.49, 6.76, 13.22], "O41": [4.12, 0.53, 11.91], "O42": [4.49, 6.75, 10.45], "O43": [-1.43, 12.28, 0.73], "O44": [1.27, 5.13, 7.83], "O45": [3.73, 10.32, 1.22], "O46": [3.11, 4.63, 12.0], "O47": [-1.84, 11.45, 8.54], "O48": [4.05, 9.77, 6.14], "O49": [-1.33, 9.64, 6.51], "O50": [4.67, 7.76, 1.75], "O51": [3.35, -2.22, 14.69], "O52": [6.8, 6.34, 3.0], "O53": [5.23, 2.81, 2.49], "O54": [-1.17, 12.67, 15.07], "O55": [3.34, 6.13, 5.99], "O56": [4.64, 10.45, 12.72], "O57": [8.07, -0.23, 9.7], "O58": [-1.34, 3.92, 7.62], "O59": [4.84, 0.87, 9.53], "O60": [8.77, 12.58, -2.27], "O61": [6.22, 11.8, -0.82], "O62": [7.95, -0.48, 4.18], "O63": [2.14, -0.45, 10.26], "O64": [5.45, 3.62, 5.12], "O65": [0.21, 10.73, 9.99], "O66": [8.89, 9.77, 1.45], "O67": [9.02, -2.04, 2.27], "O68": [4.41, 5.65, 3.75], "O69": [6.64, -0.77, 1.62], "O70": [-0.5, 9.56, 14.3], "O71": [-0.48, 2.97, 0.3], "O72": [-2.44, 10.33, 10.89], "O73": [-2.66, 11.1, 14.05], "O74": [-1.06, 5.86, 9.65], "O75": [9.3, 0.35, 1.03], "O76": [1.97, 3.11, 1.66], "O77": [3.4, 3.76, 6.96], "O78": [1.06, 7.68, 15.47], "O79": [2.87, 8.23, 11.2], "O80": [6.25, 12.9, 6.28], "W81": [-1.37, 7.89, 5.78], "W82": [4.08, 8.39, 9.59], "W83": [7.8, 10.71, 0.57], "W84": [3.86, 4.46, 5.2], "W85": [0.3, 6.44, 8.84], "W86": [5.02, 11.34, 6.17], "W87": [3.14, 0.95, 10.46], "W88": [7.45, 0.43, 5.83], "W89": [0.37, 7.89, 13.74], "W90": [-0.54, 11.38, 13.96], "W91": [6.66, 1.11, 9.43], "W92": [7.64, 9.24, 4.65], "W93": [8.11, -0.36, 2.34], "W94": [3.12, 11.07, 13.69], "W95": [0.65, 2.07, 1.54], "W96": [-1.53, 11.64, 10.33], "W97": [1.44, 4.02, 11.14], "W98": [1.84, 3.31, 7.85], "W99": [6.46, 2.58, 3.63], "W100": [1.38, 9.58, 10.7], "W101": [4.5, 9.05, 0.44], "W102": [3.37, 8.0, 5.96], "W103": [5.62, 11.82, 9.71], "W104": [3.34, 6.47, 12.02], "W105": [5.26, 7.28, 3.53], "W106": [-3.26, 12.57, 14.91], "W107": [5.8, 0.74, 13.03], "S108": [1.12, 7.19, -2.17]}}, "gap_in_hse06_ev": 3.94, "gap_in_r2scan_ev": 2.89, "levels": [{"charges": "+2/+1", "above_valence_edge_in_hse06_ev": 2.27, "below_conduction_edge_in_hse06_ev": 1.67, "above_valence_edge_in_r2scan_ev": 1.31}, {"charges": "+1/0", "above_valence_edge_in_hse06_ev": 1.16, "below_conduction_edge_in_hse06_ev": 2.78, "above_valence_edge_in_r2scan_ev": 0.5}, {"charges": "0/−1", "above_valence_edge_in_hse06_ev": 3.8, "below_conduction_edge_in_hse06_ev": 0.13, "above_valence_edge_in_r2scan_ev": 2.79, "notes_on_hse06": ["Here the spin changes on the atoms beside the S, and hardly on the S itself."]}, {"charges": "+2/0", "above_valence_edge_in_hse06_ev": 1.71, "below_conduction_edge_in_hse06_ev": 2.23, "above_valence_edge_in_r2scan_ev": 0.9}], "vertical_levels": [{"from_charge": "+1", "to_charge": "0", "above_valence_edge_in_hse06_ev": 2.37, "below_conduction_edge_in_hse06_ev": 1.56}, {"from_charge": "0", "to_charge": "+1", "above_valence_edge_in_hse06_ev": 0.01, "below_conduction_edge_in_hse06_ev": 3.93}, {"from_charge": "−1", "to_charge": "0", "above_valence_edge_in_hse06_ev": 2.94, "below_conduction_edge_in_hse06_ev": 1.0}], "u_by_charge_in_hse06_ev": {"+1": -1.11, "0": 2.65}, "states_in_hse06": [{"charge": "+2", "unpaired_electrons": 0, "carriers": "on or beside the defect", "lowest_of_the_charges_tried_at_fermi_levels": "below 1.71 eV", "formation_energy_in_r2scan_ev": 0.43, "correction_included_in_hse06_ev": 0.33, "bonds_of_the_added_S": "O at 1.69, W at 2.31 Å", "new_bonds_between_anions": ["O70–S108 at 1.69 Å"], "other_minima": [{"uncorrected_energy_over_this_in_hse06_ev": 1.06, "unpaired_electrons": 2}], "unpaired_electrons_tried_in_either_method": [0, 2], "starts": {"HSE06": 2, "r²SCAN": 15}, "largest_force_ev_per_angstrom": 0.023, "relaxed_positions_of_atoms_that_moved_over_0.15_angstrom": {"O3": [6.86, 2.76, 9.35], "O7": [0.57, 8.94, 12.23], "O8": [5.32, 2.44, 13.51], "O9": [0.64, 8.07, 9.77], "O12": [7.64, 4.04, 3.84], "O15": [6.57, 0.79, 7.52], "O18": [1.08, 0.7, 2.49], "O21": [-0.67, 12.0, 12.24], "O24": [5.34, 9.37, 9.9], "O25": [6.42, 9.44, 0.32], "O26": [5.72, 7.45, 5.33], "O28": [-0.41, 7.23, 7.43], "O29": [4.37, 9.64, -1.57], "O32": [2.31, 10.66, 11.87], "O35": [6.44, 10.59, 5.14], "O36": [6.09, -1.54, 5.72], "O42": [4.47, 6.56, 10.43], "O43": [-1.35, 12.45, 0.67], "O45": [3.9, 10.26, 1.29], "O47": [-1.69, 11.42, 8.53], "O48": [4.21, 9.68, 6.18], "O50": [4.84, 7.73, 1.81], "O54": [-1.05, 13.03, 14.86], "O60": [8.64, 12.72, -2.37], "O61": [6.03, 11.7, -0.85], "O65": [0.32, 10.79, 10.08], "O66": [8.93, 9.96, 1.39], "O67": [9.01, -1.94, 2.15], "O70": [-0.48, 9.67, 14.61], "O72": [-2.29, 10.32, 10.89], "O73": [-2.54, 11.2, 14.14], "O75": [9.22, 0.46, 0.96], "O76": [1.9, 3.26, 1.64], "O78": [1.26, 7.53, 15.59], "W89": [0.86, 8.09, 13.86], "W90": [-0.69, 11.6, 13.96], "W91": [6.56, 1.12, 9.31], "W94": [2.92, 11.26, 13.64], "W95": [0.59, 2.24, 1.52], "W101": [4.66, 8.98, 0.52], "W104": [3.34, 6.35, 11.94], "W105": [5.35, 7.19, 3.62], "W106": [-3.38, 12.78, 14.86], "W107": [5.8, 0.94, 12.95], "S108": [0.65, 8.64, -1.52]}}, {"charge": "+1", "unpaired_electrons": 1, "carriers": "on or beside the defect", "formation_energy_in_r2scan_ev": 1.74, "correction_included_in_hse06_ev": 0.15, "bonds_of_the_added_S": "W at 2.24 Å", "atoms_with_most_spin": [{"atom": "S108", "spin": 0.87}], "unpaired_electrons_tried_in_either_method": [1], "starts": {"HSE06": 1, "r²SCAN": 16}, "largest_force_ev_per_angstrom": 0.039, "relaxed_positions_of_atoms_that_moved_over_0.15_angstrom": {"O54": [-1.11, 12.82, 14.97], "O66": [8.97, 9.91, 1.45], "O73": [-2.56, 11.11, 14.18], "S108": [0.75, 6.94, -2.17]}}, {"charge": "0", "unpaired_electrons": 0, "lowest_of_the_charges_tried_at_fermi_levels": "above 1.71 eV and below 3.80 eV", "formation_energy_in_r2scan_ev": 2.24, "bonds_of_the_added_S": "W at 2.09 Å", "unpaired_electrons_tried_in_either_method": [0, 2], "starts": {"HSE06": 1, "r²SCAN": 8}, "largest_force_ev_per_angstrom": 0.029, "relaxed_positions_of_atoms_that_moved_over_0.15_angstrom": {"O17": [1.75, 8.46, 6.2], "S108": [0.79, 6.97, -2.06]}}, {"charge": "−1", "unpaired_electrons": 1, "carriers": "on or beside the defect", "lowest_of_the_charges_tried_at_fermi_levels": "above 3.80 eV", "formation_energy_in_r2scan_ev": 5.03, "correction_included_in_hse06_ev": -0.03, "bonds_of_the_added_S": "W at 2.09 Å", "atoms_with_most_spin": [{"atom": "W89", "spin": 0.66, "from_the_added_atom_angstrom": 2.1, "bonds": "O at 1.93, O at 1.94, O at 1.97, O at 2.01, S at 2.09 Å"}], "other_minima": [{"uncorrected_energy_over_this_in_hse06_ev": -0.22, "unpaired_electrons": 1, "carriers": "some trapped elsewhere in the film"}], "unpaired_electrons_tried_in_either_method": [1], "starts": {"HSE06": 2, "r²SCAN": 10}, "largest_force_ev_per_angstrom": 0.031, "relaxed_positions_of_atoms_that_moved_over_0.15_angstrom": {"O10": [2.79, 2.09, 8.92], "O13": [1.45, 5.72, 10.42], "O17": [1.76, 8.46, 6.2], "O29": [4.65, 9.92, -1.39], "O42": [4.35, 6.72, 10.38], "O45": [3.74, 10.3, 1.37], "O74": [-1.18, 5.94, 9.62], "S108": [0.7, 6.93, -2.07]}}]}